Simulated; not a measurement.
{"formula": "Cu2CdSiSe4", "space_group": "Pmn2_1", "property": "lattice thermal conductivity", "of": {"temperature_K": 300}, "method": {"name": "the phonons' Boltzmann equation with three-phonon, four-phonon and isotope scattering, and wave-like tunnelling between branches, on forces from r²SCAN", "program": "The DFT code, phono3py 4.13 and FourPhonon 1.3, with our own scripts for the force constants", "known_error": "In our test of r²SCAN near 300 K on 44 crystals that are bonded in three dimensions, it lay typically 13% above single crystals' measured values and 50% above polycrystals', and one in ten was off by a factor of 2."}, "notes": ["The crystal is taken as perfectly ordered, and any mixing of its elements on one kind of site, as in a solid solution, would usually lower the conductivity, and greatly if their masses differ widely.", "The conductivity is a mean over directions, for the perfect lattice as it is at 0 K, whether or not that survives to this temperature.", "The force constants were fitted to the forces in 86 randomly displaced supercells, with Born charges found by perturbation theory with r²SCAN.", "The strongest bonds set the cubic forces' share, which says little of a loosely held atom.", "The carriers' medians are weighted by the heat that each mode carries, and that of the free path needn't be the product of the other two. These medians follow whichever modes still carry the heat, so more scattering can raise them.", "Branches are counted from the lowest at each wavevector.", "The phonons' mesh has 441 wavevectors, and a listed mode's share of the heat is that of all its equivalent wavevectors together. The modes nearest Γ also stand for the longer waves that the mesh misses, so their shares, and those of the lowest frequencies, depend on the mesh.", "Tunnelling between branches is in the conductivity, and is left out of the shares of the heat and of the medians.", "The grains' walls are taken to scatter every phonon. The values by axis within one grain have the bulk crystal's tunnelling.", "An element's sites are numbered in the order in which the structure lists them.", "Wavevectors q are in the reciprocal axes of the conventional cell.", "The remaining notes are on the crystal's structure and ground state.", "r²SCAN puts Cu's and Ag's filled d levels too high, so such a compound's gap is typically 0.6 to 1.1 eV too narrow, and can close."], "structure": {"cell": {"a": 8.016, "b": 6.809, "c": 6.569}, "sites": [["Cu", "4b", 0.2521, 0.1755, 0], ["Cd", "2a", 0, 0.6514, 0.0052], ["Si", "2a", 0, 0.3218, 0.5073], ["Se", "2a", 0, 0.2924, 0.1576], ["Se", "2a", 0, 0.6474, 0.6003], ["Se", "4b", 0.2277, 0.1572, 0.635]], "relaxed_in": "r²SCAN", "starting_structure": "a calculated one from the Materials Project"}, "values": {"conductivity_W_per_m_K": 2.9, "conductivity_by_axis_W_per_m_K": {"a": 3.1, "b": 2.2, "c": 3.2}, "isotopically_pure_conductivity_W_per_m_K": 2.9, "conductivity_in_100_nm_grains_W_per_m_K": 1.3, "conductivity_by_axis_within_one_100_nm_grain_W_per_m_K": {"a": 1.5, "b": 1.1, "c": 1.4}, "frequency_below_which_heat_is_carried_in_100_nm_grains_cm-1": {"50%": 34, "90%": 76}, "percent_of_heat_by_the_lowest_three_branches_in_100_nm_grains": 74, "lattice_thermal_diffusivity_mm2_per_s": 1.7, "isochoric_heat_capacity_MJ_per_m3_K": 1.73, "heat_carriers": {"median_free_path_nm": 140, "median_speed_km_per_s": 1.9, "median_lifetime_ps": 59, "percent_of_heat_capacity_that_carries_half_the_heat": 0.27}, "frequency_below_which_heat_is_carried_cm-1": {"50%": 27, "90%": 53}, "percent_of_heat_by_frequency_cm-1": {"0 to 20": 27, "20 to 30": 35, "30 to 40": 22, "40 to 50": 5, "50 to 60": 3, "60 to 70": 2, "70 to 80": 2, "over 80": 4}, "percent_of_heat_by_branch": {"1": 32, "2": 32, "3": 24, "4": 1, "5": 0, "6": 0, "7 to 48": 10}, "modes_that_carry_the_most_heat": [{"branch": 3, "at": "q = (1/7, 0, 0)", "equivalent_wavevectors": 2, "frequency_cm-1": 26, "speed_km_per_s": 4.2, "lifetime_ps": 90, "percent_of_heat": 5.2}, {"branch": 3, "at": "q = (0, 0, 1/9)", "equivalent_wavevectors": 2, "frequency_cm-1": 27, "speed_km_per_s": 4.7, "lifetime_ps": 75, "percent_of_heat": 5.1}, {"branch": 1, "at": "q = (1/7, 0, 0)", "equivalent_wavevectors": 2, "frequency_cm-1": 12, "speed_km_per_s": 2.0, "lifetime_ps": 290, "percent_of_heat": 4.0}, {"branch": 2, "at": "q = (0, 0, 1/9)", "equivalent_wavevectors": 2, "frequency_cm-1": 11, "speed_km_per_s": 1.9, "lifetime_ps": 350, "percent_of_heat": 3.9}, {"branch": 3, "at": "q = (1/7, 0, 1/9)", "equivalent_wavevectors": 4, "frequency_cm-1": 34, "speed_km_per_s": 4.0, "lifetime_ps": 41, "percent_of_heat": 3.7}, {"branch": 2, "at": "q = (1/7, 1/7, 1/9)", "equivalent_wavevectors": 8, "frequency_cm-1": 24, "speed_km_per_s": 2.2, "lifetime_ps": 61, "percent_of_heat": 3.4}, {"branch": 2, "at": "q = (1/7, 0, 1/9)", "equivalent_wavevectors": 4, "frequency_cm-1": 20, "speed_km_per_s": 2.4, "lifetime_ps": 92, "percent_of_heat": 3.0}, {"branch": 3, "at": "q = (0, 1/7, 1/9)", "equivalent_wavevectors": 4, "frequency_cm-1": 36, "speed_km_per_s": 3.8, "lifetime_ps": 32, "percent_of_heat": 2.9}], "heat_capacity_weighted_anharmonic_linewidth_percent_of_frequency": 3.4, "cubic_forces_at_classical_thermal_displacements_percent_of_harmonic": 22, "four_phonon_percent_of_heat_carrying_phonons_scattering": 14, "tunnelling_percent_of_conductivity": 4}, "ground_state": {"method": "r²SCAN", "program": "dft", "energy_above_hull_meV_per_atom": 0, "magnetic_order": "none"}, "notes_on_the_results": {"notes": ["The conductivity would be 17% higher without four-phonon scattering, and unchanged in the relaxation-time approximation.", "Our own correction for the longest sound waves, which phono3py's mesh samples poorly, gives 21% of the conductivity.", "Tunnelling isn't calculated again for the mean values without four-phonon scattering, with one isotope of each element and in grains, but is held at 0.12 W/(m K).", "By the fitted force constants, the lowest optical mode at Γ is 41 cm⁻¹, moving the atoms mostly along a, with 57% of its kinetic energy on Cd and 36% on Se (35% on Se3); and the lowest mode of the waves that double the cell, at q = (0, 1/2, 0), is 37 cm⁻¹, moving the atoms mostly along a, with 43% of its kinetic energy on Se (19% on Se3 and 15% on Se2), 30% on Cu and 26% on Cd. Under 40 cm⁻¹ the fit can be off by tens of cm⁻¹, and can hide a weak instability.", "A separate calculation of its harmonic spectrum, by frozen waves, found no imaginary mode at its own wavevectors."]}, "run_times": {"this_property": ["Drawing of randomly displaced supercells: 2 s on 4 vCPUs (AMD EPYC).", "r²SCAN single point, 47 runs: from 11 s (48 atoms, 6 k-points) to 84 s (80 atoms, 12 k-points) on 16 vCPUs, summing to 23 min.", "r²SCAN single point, 37 runs: from 31 s (64 atoms, 4 k-points) to 10 min (80 atoms, 2×2×2 k-mesh) on 4 vCPUs, summing to 65 min.", "r²SCAN single point, 6 runs (80 atoms): from 3 s to 4 s (both of those: 2×2×2 k-mesh) on one H100 GPU, summing to 22 s.", "r²SCAN DFPT permittivity and Born charges with their ground state (16 atoms, 120 k-points, further k-points of its own for the field's response): 2.9 min on 16 vCPUs (AMD EPYC).", "phono3py and FourPhonon, phonon Boltzmann transport with three-phonon scattering and randomly sampled four-phonon processes, after a fit of force constants to given forces (16 atoms, 441 three-phonon q-points): 3.0 min on 16 vCPUs (Intel Xeon).", "Together these used 12 vCPU-hours and 22 s of an H100."]}}